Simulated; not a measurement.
{"reaction": "WO2Cl2 → WO2Cl + Cl", "what": "Loss of Cl from dichlorodioxotungsten as a radical, in the gas", "about": "Each species is calculated as one uncharged molecule in vacuum, in its lowest form found, whatever its form in a real solid, liquid or vapour. Molecules are chosen to fill series, and some have never been made.", "series": ["Loss of Cl from MO2Cl2 as a radical, in the gas", "Loss of X from WO2X2 as a radical, in the gas"], "method": {"program": "The DFT code, in Gaussian basis sets, with all electrons and scalar relativity (X2C).", "structures": "Shapes, conformers and spins were searched with the learned potential OrbMol-v2. The lowest few of each spin were then relaxed in PBE0-D3(BJ), which also gave the harmonic vibrations. That used x2c-TZVPPall on C and H, and the energies' basis on other atoms.", "energies": "Single points on those structures, each with a search for lower electronic states, in x2c-TZVPPall (quadruple zeta from K on) with added diffuse functions, and with no counterpoise correction. Open shells are unrestricted, and so is a singlet where that lowers it. Each species has the spin that is lowest in ωB97M-V, which is the main method. ωB97M(2) is a double hybrid. Its second-order term can fail badly for a partly filled d shell, above all in the first row.", "CCSD(T)": "On restricted Hartree–Fock orbitals, in x2c-TZVPPall, plus MP2's change on going to x2c-QZVPPall with added diffuse functions. Hf to Hg instead have cc-pwCVTZ-PP and cc-pwCVQZ-PP, with core potentials. The valence is correlated, with any shells just under it, and the rest is frozen. It isn't extrapolated to a complete basis.", "thermal_terms": "An ideal gas at 1 bar, of rigid rotors with PBE0-D3(BJ)'s unscaled harmonic vibrations. The entropy of modes under about 100 cm⁻¹ is damped by Grimme's formula. Only one conformer counts, so entropies and free energies of floppy molecules are rough. All the methods share these terms, and the spin–orbit shift.", "charges_and_bond_orders": "Intrinsic charges and spin populations come from the DFT code's own form of intrinsic atomic orbitals, and bond orders are Wiberg–Mayer indices in similar orbitals.", "spin_orbit_coupling": "Its shift is that of self-consistent two-component PBE0, in a triple-zeta basis with spin–orbit core potentials on heavy atoms. A light degenerate radical has its first-order lowering instead, and a free F, Cl or Br atom has its hydride's shift plus that lowering (an atom's from the DFT code's built-in PBE atom)."}, "check_against_measurements": "On 30 measured transition metals' bond enthalpies (nearly all to F, Cl or methyl, and none of them to Zr or Hf), ωB97M-V is off by a mean of 18 kJ/mol (4.8%), and passes the marks that were set beforehand. Its changes between like molecules are 23% off, and 47 of the 49 clear ones have the right sign. The other methods' mean errors are PBE0-D3(BJ) 3.7%, r²SCAN-D4 6.2%, ωB97M(2) 5.3%, CCSD(T) 3.8% on 25. CCSD(T)'s leaves out 1 case with a free Cu atom or opposed spins, withheld by a rule made after this check showed that such values can be far off.", "check_of_the_search": "Of 139 random reactions that were searched again, with 2.5 times the effort and other random starts, 0 of 263 species and 2 of 32 saddles came out over 4 kJ/mol lower. The largest fall in a barrier was 41 kJ/mol (13%). The reaction enthalpies moved by a mean of 0.1 kJ/mol (0.04%). That leaves out 1 whose repeat hadn't ended.", "products_less_reactants": {"enthalpy_at_298_K_kJ_per_mol": {"ωB97M-V": 438.9, "PBE0-D3(BJ)": 445.9, "r²SCAN-D4": 457.0, "ωB97M(2)": 447.8, "CCSD(T)": 439.0}, "agreement": "The 5 values agree on its sign. They span 18 kJ/mol, or 4% of ωB97M-V's.", "its_parts_kJ_per_mol": {"ωB97M-V electronic energy": 446.6, "spin–orbit shift": -4.9, "PBE0-D3(BJ) zero-point energy": -5.8, "heating to 298 K": 3.0}, "PBE0-D3(BJ)_entropy_at_298_K_J_per_mol_K": 149, "ωB97M-V_Gibbs_energy_at_1_bar_kJ_per_mol": {"298 K": 394, "500 K": 364, "700 K": 335}, "D3(BJ)_dispersion's_part_of_PBE0's_value_kJ_per_mol": 6.6}, "the_broken_bond_in_PBE0-D3(BJ)": {"ligand": "Cl", "distances_Å": {"W–Cl": 2.246}, "bond_order": 0.9, "relaxed_force_constant_N_per_m": 306, "ligand's_intrinsic_charge_e": -0.31, "ligand's_Bader_charge_e": -0.51, "electronic_energy_to_part_the_unrelaxed_fragments_kJ_per_mol": 469, "their_relaxation_afterwards_kJ_per_mol": {"the rest": -16, "the ligand": 0}}, "ceilings_on_the_rate": {"method": "A rough ceiling, as no path was searched: the equilibrium constant, times the rate at which the two products would rejoin if every collision of hard spheres 5 Å across did so, and at most kT/h. A barrier to rejoining, a change of spin or the need to line up makes the real rate lower, perhaps by powers of ten. It's the forward rate alone, in the high-pressure limit, so a small molecule at a reactor's pressure can be far slower, and a surface far faster. The rates aren't checked against measurements, and an error of 10 kJ/mol changes one 8-fold at 300 °C. The methods share their entropies, whose error can be tenfold too, and isn't in the spread.", "200 °C": {"log10_of_the_rate_per_s": {"ωB97M-V": -30.8, "PBE0-D3(BJ)": -31.6, "r²SCAN-D4": -32.8, "ωB97M(2)": -31.8, "CCSD(T)": -30.8}, "spread_across_methods_in_powers_of_ten": 2.0, "in_ωB97M-V": {"set_by": "the products' parting", "ΔH_kJ_per_mol": 439, "log10_of_the_prefactor_of_exp(−ΔH/RT)_per_s": 17.6}}, "300 °C": {"log10_of_the_rate_per_s": {"ωB97M-V": -22.4, "PBE0-D3(BJ)": -23.1, "r²SCAN-D4": -24.1, "ωB97M(2)": -23.2, "CCSD(T)": -22.4}, "spread_across_methods_in_powers_of_ten": 1.6, "in_ωB97M-V": {"set_by": "the products' parting", "ΔH_kJ_per_mol": 439, "log10_of_the_prefactor_of_exp(−ΔH/RT)_per_s": 17.6}}, "400 °C": {"log10_of_the_rate_per_s": {"ωB97M-V": -16.5, "PBE0-D3(BJ)": -17.1, "r²SCAN-D4": -17.9, "ωB97M(2)": -17.2, "CCSD(T)": -16.5}, "spread_across_methods_in_powers_of_ten": 1.4, "in_ωB97M-V": {"set_by": "the products' parting", "ΔH_kJ_per_mol": 439, "log10_of_the_prefactor_of_exp(−ΔH/RT)_per_s": 17.5}}}, "species": [{"species": "WO2Cl2", "name": "dichlorodioxotungsten", "formula": "Cl2O2W", "spin": "singlet", "starts_relaxed": {"by the learned potential": 16, "by DFT, until clearly higher": 3}, "in_PBE0-D3(BJ)": {"bonds_to_the_centre": [{"ligand": "O", "count": 2, "distances_Å": {"W–O": 1.687}, "bond_order": 1.84, "relaxed_force_constant_N_per_m": 936, "ligand's_intrinsic_charge_e": -0.53}, {"ligand": "Cl", "count": 2, "distances_Å": {"W–Cl": 2.245}, "bond_order": 0.9, "relaxed_force_constant_N_per_m": 306, "ligand's_intrinsic_charge_e": -0.31}], "angles_degrees": {"Cl–W–Cl": [113], "Cl–W–O": [109], "O–W–O": [107]}, "centre's_charge_e": {"intrinsic": 1.67, "Bader": 2.7}, "dipole_moment_D": 1.99, "highest_filled_level_eV": -9.7, "orbital_gap_eV": 6.4, "zero_point_energy_kJ_per_mol": 24.3, "entropy_at_298_K_J_per_mol_K": 344, "strongest_harmonic_infrared_bands_[cm⁻¹,km/mol]": [[168, 3], [236, 7], [433, 118], [1026, 164], [1073, 91]], "atoms_Å": "W 0.000 0.000 0.000; O -0.208 1.270 -1.090; O -0.888 0.390 1.380; Cl 2.172 -0.157 0.544; Cl -0.824 -1.885 -0.900"}}, {"species": "WO2Cl", "name": "chlorodioxotungsten", "formula": "ClO2W", "spin": "doublet", "⟨S²⟩_in_ωB97M-V": 0.755, "starts_relaxed": {"by the learned potential": 16, "by DFT, until clearly higher": 5}, "in_PBE0-D3(BJ)": {"bonds_to_the_centre": [{"ligand": "O", "count": 2, "distances_Å": {"W–O": 1.692}, "bond_order": 1.89, "relaxed_force_constant_N_per_m": 902, "ligand's_intrinsic_charge_e": -0.56}, {"ligand": "Cl", "count": 1, "distances_Å": {"W–Cl": 2.26}, "bond_order": 0.86, "relaxed_force_constant_N_per_m": 281, "ligand's_intrinsic_charge_e": -0.37}], "angles_degrees": {"Cl–W–O": [120], "O–W–O": [110]}, "centre's_charge_e": {"intrinsic": 1.5, "Bader": 2.32}, "centre's_intrinsic_spin_population": 1.06, "dipole_moment_D": 2.36, "highest_filled_level_eV": -7.91, "orbital_gap_eV": 4.0, "zero_point_energy_kJ_per_mol": 18.5, "entropy_at_298_K_J_per_mol_K": 328, "strongest_harmonic_infrared_bands_[cm⁻¹,km/mol]": [[162, 3], [321, 3], [431, 47], [1011, 193], [1064, 84]], "atoms_Å": "W 0.000 0.000 0.000; O 1.069 -0.895 -0.959; O 0.343 1.653 -0.114; Cl -0.758 -0.861 1.947"}}, {"species": "Cl", "name": "chlorine atom", "formula": "Cl", "smiles": "[Cl]", "spin": "doublet", "⟨S²⟩_in_ωB97M-V": 0.752}], "run_times": ["search over shapes, conformers and spins, with the learned potential OrbMol-v2, 2 runs (4 to 5 atoms): 12 to 17 s each on 4 vCPUs (AMD EPYC).", "PBE0-D3(BJ) relaxations and vibrations, in the DFT code, 3 runs (1 to 5 atoms): 5 to 543 s each on 4 vCPUs (AMD EPYC, Intel Xeon).", "single points in four functionals, with PBE0's charges and bond orders, in the DFT code, 3 runs (1 to 5 atoms): 7 to 108 s each on 4 vCPUs (AMD EPYC, Intel Xeon).", "PBE0 single points without and with spin–orbit coupling, in the DFT code, 3 runs (2 to 5 atoms): 3 to 32 s each on 4 vCPUs (AMD EPYC).", "CCSD(T) in a triple-zeta basis, and MP2 in a quadruple-zeta one, in the DFT code (5 atoms): 21 s on 16 vCPUs (AMD EPYC).", "CCSD(T) in a triple-zeta basis, and MP2 in a quadruple-zeta one, in the DFT code (4 atoms): 115 s on 8 vCPUs (AMD EPYC).", "CCSD(T) in a triple-zeta basis, and MP2 in a quadruple-zeta one, in the DFT code (1 atoms): 4 s on 4 vCPUs (AMD EPYC).", "PBE0-D3(BJ) single points of the two unrelaxed fragments, in the DFT code (4 atoms): 14 s on 4 vCPUs (AMD EPYC)."]}